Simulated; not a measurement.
{"formula": "TlInAl2Cl8", "space_group": "R-3", "property": "electric field gradients and quadrupole couplings", "method": {"name": "r²SCAN+rVV10", "program": "dft", "known_error": "In our tests on 74 crystals, 83 quadrupole couplings of various elements lay typically 10% from the measured ones, and within 25% four times in five, though small ones can be far off."}, "notes": ["The gradients are for atoms at rest. Vzz is the tensor's principal value of largest size. A coupling is the size of eQVzz/h, for the isotope's tabulated quadrupole moment Q (Stone, IAEA, INDC(NDS)-0833, 2021). A site's number counts its element's sites in the structure's order.", "Spin–orbit coupling is left out, which can move the gradients at and beside Tl and In. In our tests it moved some heavy elements' by next to nothing, and Bi's in Bi₂Se₃ by over half.", "We haven't compared a gradient at Tl with measurement, so the known error doesn't cover it.", "The remaining notes are on the crystal's structure and ground state.", "Without spin–orbit coupling, the gap in r²SCAN+rVV10 of a halide of Tl or Pb is typically about 10% too narrow.", "With spin–orbit coupling a gap in r²SCAN+rVV10 is usually too narrow, so it needn't be nearer the real one than the gap without."], "values": {"sites": {"Tl": {"Vzz_1e21_V_per_m2": -7.57, "asymmetry": 0.0}, "In": {"Vzz_1e21_V_per_m2": 0.58, "asymmetry": 0.0, "isotope": "115In", "quadrupole_coupling_size_MHz": 10.8, "highest_NQR_line_MHz": 1.79}, "Al": {"Vzz_1e21_V_per_m2": -0.33, "asymmetry": 0.0, "isotope": "27Al", "quadrupole_coupling_size_MHz": 1.17, "highest_NQR_line_MHz": 0.351}, "Cl1": {"Vzz_1e21_V_per_m2": 11.0, "asymmetry": 0.0, "Vzz_axis": "along c (towards a neighbouring Al)", "isotope": "35Cl", "quadrupole_coupling_size_MHz": 21.7, "highest_NQR_line_MHz": 10.8}, "Cl2": {"Vzz_1e21_V_per_m2": 10.4, "asymmetry": 0.39, "Vzz_axis": "towards a neighbouring Al", "isotope": "35Cl", "quadrupole_coupling_size_MHz": 20.6, "highest_NQR_line_MHz": 10.5}}}, "structure": {"cell": {"a": 6.667, "c": 26.36}, "sites": [["Tl", "3a", 0, 0, 0], ["In", "3b", 0, 0, 0.5], ["Al", "6c", 0, 0, 0.2602], ["Cl", "6c", 0, 0, 0.3412], ["Cl", "18f", -0.0008, 0.4112, 0.4344]], "relaxed_in": "r²SCAN+rVV10", "starting_structure": "a calculated one from the Alexandria database"}, "ground_state": {"method": "r²SCAN+rVV10", "program": "dft", "energy_above_hull_meV_per_atom": 10, "magnetic_order": "none"}, "notes_on_the_results": {"notes": ["By Löwdin's projections, Cl1's p orbital along the axis of Vzz holds 1.70 electrons, and the two across it 1.89 each on average; Cl2's p orbital along the axis of Vzz holds 1.69 electrons, and the two across it 1.87 each on average. These counts move charge from anions to cations, so they compare only between sites with like neighbours, and to about 0.03 electron. In our tests an imbalance of under 0.2 electron followed the gradient poorly."]}, "run_times": {"this_property": ["r²SCAN+rVV10 single point with electric field gradients (12 atoms, 196 k-points): 14 s on 16 vCPUs (Intel Xeon).", "r²SCAN+rVV10 single point (12 atoms, 196 k-points): 16 s on 16 vCPUs (Intel Xeon).", "Together these used 8.0 vCPU-minutes."]}}